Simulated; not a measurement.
{"formula": "Sr3MgSi2O8", "space_group": "P-3m1", "property": "lattice thermal conductivity", "of": {"temperature_K": 300}, "method": {"name": "harmonic phonons by finite displacements in r²SCAN", "program": "Our DFT code for the forces and phonopy 4.13 for the interpolation, with our own scripts for the force constants and sums", "known_error": "In our tests of r²SCAN, 11 of 136 crystals with a measured structure had an imaginary mode, and in 7 crystals whose lowest mode was at 20i to 73i cm⁻¹, VASP's lay within 9 cm⁻¹ of it."}, "notes": ["The remaining notes are on the crystal's structure and ground state.", "The gap in r²SCAN is typically 20 to 30% too narrow, by our tests."], "caution": "Some of these results are doubtful; see the notes after them.", "values": {"conductivity_W_per_m_K": null}, "structure": {"cell": {"a": 5.449, "c": 6.925}, "sites": [["Sr", "1a", 0, 0, 0], ["Sr", "2d", "1/3", "2/3", 0.3419], ["Mg", "1b", 0, 0, 0.5], ["Si", "2d", "1/3", "2/3", 0.7775], ["O", "2d", "1/3", "2/3", 0.0075], ["O", "6i", 0.1733, 0.8267, 0.6841]], "relaxed_in": "r²SCAN", "starting_structure": "a calculated one from the Alexandria database"}, "ground_state": {"method": "r²SCAN", "program": "our DFT code", "energy_above_hull_meV_per_atom": 6, "magnetic_order": "none"}, "notes_on_the_results": {"notes": ["No conductivity was calculated, since the Boltzmann equation needs every phonon to be real.", "There are imaginary modes at 2 of the 4 wavevectors that were calculated. The lowest calculated mode is 69i cm⁻¹ at A. It has 53% of its kinetic energy on O and 47% on Sr, and moves the atoms mostly perpendicular to c. O moves furthest. So the crystal would distort at 0 K, unless zero-point motion prevents it. Heat can make such a structure stable, which harmonic phonons can't show.", "The remaining notes are on the crystal's structure and ground state.", "The crystal lies 6 meV per atom above another structure of this formula, one from the Materials Project in space group C2/c."]}, "run_times": {"this_property": ["Our DFT code, r²SCAN single point, 15 runs (14 atoms, 72 k-points): 11 to 23 s each on 4 vCPUs (AMD EPYC), summing to 4.8 min.", "Our DFT code, r²SCAN single point, 34 runs (28 atoms, 36 k-points): 6 to 14 s each on 16 vCPUs (AMD EPYC), summing to 6.3 min.", "Our DFT code, r²SCAN DFPT permittivity and Born charges with their ground state (14 atoms, 72 k-points, further k-points of its own for the field's response): 9 s on 16 vCPUs (AMD EPYC).", "phonopy, phonon spectrum and thermal properties from given force constants (14 atoms): 5 s on 4 vCPUs (AMD EPYC).", "phonopy, phonon density of states from given force constants (14 atoms): 3 s on 4 vCPUs (AMD EPYC).", "Together these used 2.1 vCPU-hours."]}}